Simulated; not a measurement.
{"step": "SiHCl3* → SiCl3* + H*", "covered_by": "Ir*, 30 in the cell, or 19.1 a nm²", "face": "IrSi(011)", "about": "Part of a network of reactions for the thermal atomic layer deposition of IrSi on itself. The slab was cut from the crystal at rev-vdW-DF2's lattice (a = 5.556, b = 3.295, c = 6.265 Å), and is 7.4 Å thick, with its lowest 50% of atoms held and Si outermost. In rev-vdW-DF2 it had the lowest surface energy, by only 1 to 3%, of 38 endings of 9 low-index faces that aren't polar, each in its smallest cell, at chemical potentials midway between those of the film's equilibria with its two neighbouring solids. In rev-vdW-DF2's tests of this slab with Cl, CO and an adatom, a finer k-mesh than the energies' moved an energy of adsorption by up to 0.03 eV (1.6%), and more held layers by 0.07 eV (4.1%), where the percentages are of those energies' mean size.", "method": "Plane-wave PAW DFT in our DFT code. rev-vdW-DF2 made the structures and vibrations, from starts that learned potentials proposed, and r²SCAN+rVV10, optB88-vdW and RPBE are single points on those structures. optB88-vdW is close kin to rev-vdW-DF2, so their agreement shows little. RPBE has no dispersion, so it binds large fragments too weakly, to the slab and to each other. A star marks what is adsorbed. Energies are electronic, with no zero-point energy unless they say so. PET-MAD ran with D3 dispersion. The slab is Ir48Si48, with its lowest 48 atoms held, in a cell of 1.57 nm² by 27.5 Å, with a dipole correction. Its k-mesh is 2×2 shifted for structures and 2×2 shifted for energies, which are extrapolated from a Gaussian smearing of 0.2 eV. Each energy had a search for lower electronic states. rev-vdW-DF2's also tested for a magnet, and the other methods have spin only where it found one. In a bond or a structure the slab's atoms are marked (s) and the layer's (l), and z is from the slab's highest atom under the layer alone. Atoms count as bonded within 1.22 times the sum of their covalent radii plus 0.1 Å, and hollows of different stacking aren't told apart. Wavenumbers are with the slab held still, so by the reduced mass the stretch of a bond to one of its atoms is too low, by up to about half where that atom is much the lighter. The layer is held still too, so the stretch of a heavy atom's bond to one of its light atoms can be several times too low. The layer serves as the surface. Its atoms stay near their places in the lowest arrangement found in which all touch the slab, and none of the slab's moves by over about 1.8 Å. Each energy is taken against that layer alone. Whatever the equation names is added to the whole layer. Whether such a layer would form, or last at a process's temperature, isn't tested here. Each reactant and product is at its lowest found, in a cell of its own with the whole layer. But SiHCl3* was sought by landing the free molecule, so a lower form may lie behind a barrier. A path may pass through such a form, and the values still count from the given one.", "the_layer_alone_in_rev-vdW-DF2": {"copies_by_their_bonds": {"Ir to 1 Si": 10, "Ir to 1 Ir and 2 Si": 6, "no bond to the slab": 4, "Ir to 1 Ir": 2, "Ir to 1 Ir and 1 Si": 2, "Ir to 2 Ir and 1 Si": 2, "Ir to 4 Ir and 2 Si": 2, "Ir to 4 Ir and 3 Si": 2}, "contacts_of_bonding_length_between_copies": {"Ir–Ir": 92}}, "search": "The learned potential PET-MAD began 18 scans and 40 guesses with the bonds half made, and refined the lowest. DFT tried 1 of its lowest paths, and a lower one may exist. Moves between sites are taken to be faster than the step.", "known_errors": ["Against 15 barriers of small molecules on Ru, Rh, Ir and NiAl, derived from measurements (three are those of functionals that match molecular beams, one of them RPBE), the mean absolute error was 0.41 eV (46% of the mean size) in rev-vdW-DF2, 0.50 (55%) in r²SCAN+rVV10, 0.35 (39%) in optB88-vdW and 0.16 (18%) in RPBE. On average rev-vdW-DF2 put the 7 from the gas 0.56 eV (77%) too low, the 5 splittings on the surface 0.29 eV (31%) too low and the 3 recombinations 0.28 eV (22%) too high. In rev-vdW-DF2, 29 differences between them of over 0.2 eV (0.87 on average) were 58% off, and 86% had the right sign. So rev-vdW-DF2 missed our pass mark (0.2 eV and 25%, with differences under 50% off and 85% right in sign). RPBE met it. Trends between faces are barely tested. No measured case had a halogen, a precursor or a large ligand, or was on Mo or a silicide.", "That check is of clean faces. Among spectators only two values were checked, water's binding among O on Ru and CO's barrier to burning among O on Rh (with 0.44 of a layer, against the measured 0.5), and the mean absolute error was 0.18 eV (20% of the mean size) in rev-vdW-DF2, 0.33 (37%) in r²SCAN+rVV10, 0.18 (21%) in optB88-vdW and 0.27 (30%) in RPBE. These are too few for a pass.", "A lower arrangement may exist. A fragment that is no step's reactant has seldom had such a start.", "Of 161 random states and tops on covered faces, a search twice as long from another seed found one lower by over 0.1 eV for 29 (18%), by 1.12 eV at most, and only a higher one for 25. It found one for 1 of the 2 that had none.", "In 14 random cases with no spin in the narrower cells, VASP's r²SCAN+rVV10 gave the saddles' heights over their two ends within 0.008 eV of this program's on average (1.0% of their mean size), and 0.04 eV at worst."], "outcome": "The top is a saddle that was converged on DFT's forces, with a negative curvature along its mode. DFT relaxations from its two sides gave the structures before and after it. Those could stop at 0.05 eV/Å, so either may be a shelf and no true minimum.", "top_above_the_reactants_eV": {"covered": {"rev-vdW-DF2": 0.31, "r²SCAN+rVV10": 0.29, "optB88-vdW": 0.31, "RPBE": 0.3, "range": "0.02 eV, 7% of their mean size (0.02 eV without RPBE)"}, "clean": {"rev-vdW-DF2": 0.04, "r²SCAN+rVV10": 0.02, "optB88-vdW": 0.09, "RPBE": 0.15}}, "top_above_the_free_molecule_eV": {"covered": {"rev-vdW-DF2": -0.4, "r²SCAN+rVV10": -0.58, "optB88-vdW": -0.43, "RPBE": 0.48, "range": "1.06 eV, 224% of their mean size (0.18 eV without RPBE)", "signs": "differ, but only by RPBE's"}, "clean": {"rev-vdW-DF2": -0.43, "r²SCAN+rVV10": -0.52, "optB88-vdW": -0.46, "RPBE": 0.4}}, "rise_of_the_top_from_the_clean_face_eV": {"rev-vdW-DF2": 0.03, "r²SCAN+rVV10": -0.05, "optB88-vdW": 0.03, "RPBE": 0.08, "range": "0.13 eV, of values near zero (0.08 eV without RPBE)", "signs": "differ, but only by RPBE's"}, "rates": {"about": "By transition-state theory, at kT/h over the highest in free energy of the top and the two sides, with no tunnelling, diffusion or count of equivalent paths. Where two fragments meet, a constant is per site, and is to be multiplied by both coverages. The adsorbate's atoms vibrate harmonically on a rigid slab, with imaginary modes and those under 50 cm⁻¹ raised to that, which understates the entropy of what is loosely bound. They leave out the layer's own vibrations and the entropy of its arrangements. The products apart have no energy here, so no rise to them is counted.", "°C": [200, 300, 400], "forward": {"rev-vdW-DF2_zero_point_change_to_the_top_eV": -0.04, "rev-vdW-DF2_prefactor_over_the_top_at_300_°C_per_s": "1.8e+12", "log10_rate_constant_per_s": {"rev-vdW-DF2": [9.3, 9.8, 10.2], "r²SCAN+rVV10": [9.5, 10.0, 10.4], "optB88-vdW": [9.3, 9.9, 10.2], "RPBE": [9.5, 10.0, 10.3], "range": [0.2, 0.2, 0.2], "range_without_RPBE": [0.2, 0.2, 0.2]}}, "from_the_gas": {"about": "Of an ideal gas that is trapped at every collision, and then either leaves or takes this step, on 15 sites a nm².", "collisions_per_site_and_s_at_10_Pa": [6900.0, 6300.0, 5800.0], "log10_chance_per_collision": {"rev-vdW-DF2": [-0.2, -0.6, -0.9], "r²SCAN+rVV10": [0.0, 0.0, -0.1], "optB88-vdW": [-0.1, -0.4, -0.8], "RPBE": [-9.3, -8.3, -7.5], "range": [9.3, 8.3, 7.4], "range_without_RPBE": [0.2, 0.6, 0.8]}}}, "in_rev-vdW-DF2": {"apart": {"SiHCl3*": "Cl to 1 Ir", "H*": "H to 1 Ir"}, "along_the_path": {"before": {"eV_against_the_top_on_the_structures_mesh": -0.12, "parting_Si2–H3_Å": 1.48, "bonded": "Cl to 1 Ir"}, "top": {"eV_against_the_top_on_the_structures_mesh": 0.0, "parting_Si2–H3_Å": 1.55, "bonded": "Cl to 1 Ir; H to 1 Ir"}, "after": {"eV_against_the_top_on_the_structures_mesh": -2.09, "parting_Si2–H3_Å": 2.39, "bonded": "Cl to 2 Ir; Si to 2 Ir; H to 1 Ir"}}, "at_the_top": {"bonds_to_the_slab_Å": {"Cl1–Ir(l)": [2.58], "H3–Ir(l)": [1.92]}, "own_bonds_Å": {"Cl1–Si2": 2.11, "Si2–H3": 1.55, "Si2–Cl4": 2.04, "Si2–Cl5": 2.05}, "bader_charge_e": 0.08, "bader_charges_e": {"Cl1": -0.64, "Si2": 2.68, "H3": -0.54, "Cl4": -0.71, "Cl5": -0.71}, "work_function_eV": {"the_layer_alone": 5.57, "with_it": 5.23}, "wavenumbers_cm-1": "65i 25 31 42 70 100 163 170 206 404 476 519 575 939 1656", "structure_Å": "Cl1 0.00 0.00 5.08; Si2 0.38 2.07 5.26; H3 -0.24 2.94 4.15; Cl4 2.38 2.34 5.54; Cl5 -0.62 2.61 6.96; Ir(l) 0.34 -0.03 2.51; Ir(l) 0.13 2.69 2.28"}}, "notes": ["SiHCl3* is bound differently on the clean face (no bond to the slab), so the two faces' values are of unlike states.", "SiHCl3* is taken as it lands from the gas, with no full bond from its Si to the slab. A form with one may be much lower, and may be the one in which it lands on another face.", "Past the top further bonds part, to give SiCl2* + Cl* + H*, so the path doesn't end at the equation's products.", "In RPBE the reactant lies above the free molecule at this structure, so barriers and rates from that state mean little there."], "doubts": ["Some of these results are doubtful; see the notes after them."], "notes_on_the_results": {"doubts": ["SiHCl3* moves distant atoms of the slab or the layer by up to 0.41 Å, so its energy may include a change of the face itself.", "On PET-MAD 41 of 112 starts of SiHCl3* broke up, so it may split as it lands. Its state is only the lowest that stayed whole."]}, "run_times": ["a search for a fragment's layers with the learned potential PET-MAD (132 atoms): 4,849 s on 16 vCPUs (AMD EPYC).", "anneals by molecular dynamics, and relaxations with a learned potential, and not DFT (126 atoms): 136 s on one shared H100.", "relaxations with a learned potential, and not DFT (126 atoms): 2 s on one shared H100.", "rev-vdW-DF2 relaxation of a slab in our DFT code, 4 runs (126 atoms): 438 to 928 s each on 16 vCPUs (AMD EPYC, Intel Xeon).", "rev-vdW-DF2 single point on a slab in our DFT code, with a search for lower electronic states, 4 runs (126 to 131 atoms): 56 to 1,202 s each on 16 vCPUs (AMD EPYC, Intel Xeon).", "a search for a fragment's poses with the learned potential PET-MAD (131 atoms): 925 s on 16 vCPUs (AMD EPYC).", "a search for a step's saddles with the learned potential PET-MAD (131 atoms): 3,937 s on 16 vCPUs (Intel Xeon).", "rev-vdW-DF2 search for a saddle and its ends in our DFT code, with the learned potential PET-MAD choosing the steps (131 atoms): 1,512 s on 16 vCPUs (AMD EPYC).", "r²SCAN+rVV10 single point on a slab in our DFT code, with a search for lower electronic states, 2 runs (126 to 131 atoms): 240 to 576 s each on 16 vCPUs (AMD EPYC, Intel Xeon).", "optB88-vdW single point on a slab in our DFT code, with a search for lower electronic states, 2 runs (126 to 131 atoms): 52 to 63 s each on 16 vCPUs (AMD EPYC).", "RPBE single point on a slab in our DFT code, with a search for lower electronic states, 2 runs (126 to 131 atoms): 54 to 150 s each on 16 vCPUs (AMD EPYC, Intel Xeon).", "rev-vdW-DF2 force constants of an adsorbate by finite differences in our DFT code (131 atoms): 2,798 s on 16 vCPUs (Intel Xeon)."]}